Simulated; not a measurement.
{"formula": "Mg2AgAu3", "space_group": "C2/m", "property": "Mössbauer parameters", "of": {"nucleus": "197Au"}, "method": {"name": "r²SCAN", "program": "dft", "known_error": "Those of linear gold(I) were 11 to 38% too small, and those of square-planar gold(III) up to 1.9 mm/s off, most of all where the measured one is near zero."}, "notes": ["Spin–orbit coupling is left out, which can move the gradients at and beside Au. In our tests it moved some heavy elements' by next to nothing, and Bi's in Bi₂Se₃ by over half.", "Where the asymmetry is near 1, the signs and Vzz's axis say little.", "The line was fitted to shifts from −1.47 to +2.45 mm/s, so one outside that range may be further off."], "caution": "Some of these results are doubtful; see the notes after them.", "structure": {"cell": {"a": 14.926, "b": 4.066, "c": 8.43, "beta": 124.29}, "sites": [["Mg", "4i", 0.0819, 0, 0.4252], ["Mg", "4i", 0.2529, 0, 0.8623], ["Ag", "4i", 0.4181, 0, 0.2987], ["Au", "4i", 0.0993, 0, 0.9588], ["Au", "4i", 0.2609, 0, 0.3835], ["Au", "4i", 0.4208, 0, 0.8012]], "relaxed_in": "r²SCAN", "starting_structure": "a calculated one from the Alexandria database"}, "values": {"sites": {"Au1": {"isomer_shift_mm_per_s": null, "quadrupole_splitting_mm_per_s": 0.67, "Vzz_1e21_V_per_m2": 5.52, "asymmetry": 0.99}, "Au2": {"isomer_shift_mm_per_s": null, "quadrupole_splitting_mm_per_s": 0.99, "Vzz_1e21_V_per_m2": 8.77, "asymmetry": 0.61, "Vzz_axis": "along b"}, "Au3": {"isomer_shift_mm_per_s": null, "quadrupole_splitting_mm_per_s": -1.07, "Vzz_1e21_V_per_m2": -9.88, "asymmetry": 0.38, "Vzz_axis": "at 68° to its shortest bond (to Mg)"}}}, "ground_state": {"method": "r²SCAN", "program": "dft", "energy_above_hull_meV_per_atom": 74, "magnetic_order": "none"}, "notes_on_the_results": {"notes": ["The parameters are for atoms at rest. Velocities are for the γ ray of 77.3 keV. The splitting has the sign of eQVzz, for the ground level's tabulated quadrupole moment Q of +547 mb (Stone, IAEA, INDC(NDS)-0833, 2021). A site's number counts its element's sites in the structure's order.", "At Au1 the isomer shift comes out as +2.81 mm/s.", "At Au1, a coarser mesh of k-points changes the quadrupole splitting by 0.05 mm/s.", "At Au1 the asymmetry is so near 1 that the quadrupole splitting and Vzz have no sign.", "At Au2 the isomer shift comes out as +2.37 mm/s.", "At Au3 the isomer shift comes out as +1.70 mm/s.", "By Löwdin's projections in the DFT code, Au1's d orbitals hold 9.81 electrons, and dxy + dx²−y² − (dxz + dyz)/2 − dz² is 0.00, with z along the axis of Vzz; Au2's d orbitals hold 9.80 electrons, and dxy + dx²−y² − (dxz + dyz)/2 − dz² is 0.00, with z along the axis of Vzz; Au3's d orbitals hold 9.81 electrons, and dxy + dx²−y² − (dxz + dyz)/2 − dz² is +0.01, with z along the axis of Vzz. These counts move charge from anions to cations, so they compare only between sites with like neighbours, and to about 0.03 electron. A positive imbalance makes Vzz more positive, but uneven p orbitals, which aren't counted, often outweigh it.", "The isomer shift is against a source in Pt, from the density at the nucleus by a straight line that is fitted to the measured shifts of 12 sites. It misses those by nearly a fifth of their range, so the shift isn't given as a value.", "The remaining notes are on the crystal's structure and ground state.", "Another structure of this formula, one from Alexandria in space group P4/mmm, lies 64 meV per atom below the crystal."]}, "run_times": {"this_property": ["r²SCAN single point with electric field gradients (12 atoms, 1,080 k-points): 35 s on 16 vCPUs (Intel Xeon).", "r²SCAN single point with electric field gradients on a coarser k-mesh as a check (12 atoms, 384 k-points): 80 s on 4 vCPUs (Intel Xeon).", "r²SCAN single point (12 atoms, 384 k-points): 19 s on 16 vCPUs (Intel Xeon).", "Together these used 20 vCPU-minutes."]}}